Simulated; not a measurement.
{"formula": "Hf6MnFe5", "space_group": "Immm", "property": "optical response and colour of a metal", "method": {"name": "r²SCAN", "program": "dft", "known_error": "In our tests on 21 metals, its reflectance near 633 nm missed the measured one by 4 percentage points in the median, but by 19 to 28 in copper, TiN and AuAl₂, and in an earlier test by 38 in VN."}, "notes": ["The spectrum is that of independent particles, without local fields or spin–orbit coupling. The free electrons' damping isn't calculated, but taken as 0.1 eV. The transitions between bands are smeared by 0.1 eV, and their lifetimes, which would smooth peaks and dips, are left out.", "A reflectance is a flat surface's at normal incidence, and the colour is that of its mirror reflection in daylight. They and ε are means over polarisations. The film is free-standing and has that mean ε, and the sunlight is AM1.5G. The sphere is far smaller than the wavelength, and a value for a range is a mean over photon energy. The dip is the lowest clear local minimum from 390 to 750 nm, and its place is only rough.", "The lowest plasmon is taken as the first energy at which ε₁ rises through zero with an ε₂ under 2, or under 5 if that zero is sharp. The strongest peak of energy loss can lie far higher. Over 8 eV ε₁ often grazes zero, so the plasmon can be many eV wide, and another zero could have counted. Its energy hasn't been tested against measurement.", "The remaining notes are on the crystal's structure and ground state.", "r²SCAN puts the magnetic metals Cr, Fe and Co too low in energy beside many of their compounds, so one that has been made can seem unstable, most of all where that element is among its competing phases."], "values": {"unscreened_plasma_energy_of_free_electrons_eV": 3.98, "least_unscreened_plasma_energy_over_polarisations_eV": 3.83, "polarisation_of_plasmon_and_onset": "none, as they are those of the mean ε", "lowest_plasmon_eV": 16.4, "interband_onset_eV": null, "reflectance_percent": {"450 nm": 52, "550 nm": 51, "633 nm": 54, "650 nm": 53}, "permittivity_at_633_nm": {"ε1": 14, "ε2": 27}, "dip_in_reflectance": {"wavelength_nm": 510, "reflectance_percent": 49}, "interband_ε2": {"0.5 eV": 4.7, "0.75 eV": 9.1, "1 eV": 17, "1.25 eV": 19, "1.5 eV": 21, "2 eV": 27, "3 eV": 24, "5 eV": 11}, "colour_CIELAB": {"L*": 77, "a*": 4, "b*": 0, "C*": 4}, "sunlight_absorbed_by_an_opaque_piece_percent": 49, "daylight_through_a_10_nm_film_percent": 19, "width_of_hyperbolic_range_eV": 0.0, "absorption_of_a_small_sphere_in_water_um2_per_um3": {"400 to 700 nm": 8.8, "700 to 1350 nm": 3.5}, "mean_interband_ε2_from_800_to_2500_nm": 15}, "structure": {"cell": {"a": 4.419, "b": 6.249, "c": 13.257}, "sites": [["Hf", "4g", 0, 0.2487, 0], ["Hf", "8l", 0, 0.2506, 0.3339], ["Mn", "2b", 0, 0.5, 0.5], ["Fe", "2c", 0.5, 0.5, 0], ["Fe", "4i", 0, 0, 0.1675], ["Fe", "4j", 0.5, 0, 0.333]], "relaxed_in": "r²SCAN", "starting_structure": "a calculated one from the Alexandria database"}, "ground_state": {"method": "r²SCAN", "program": "dft", "energy_above_hull_meV_per_atom": 74, "magnetic_order": "none"}, "notes_on_the_results": {"notes": ["The free electrons' plasma energy is 3.98 eV (4.0 along a, 4.1 along b and 3.8 along c). The mean ε₁ first rises through zero at 0.69 eV, but with an ε₂ of 12 that is too damped to count as a plasmon. The lowest zero that is sharp, or has little loss, is the plasmon at 16.40 eV.", "Up to 8 eV, the mean ε₂ of the transitions between bands has local peaks of 27 at 2.0 eV and 25 at 2.9 eV. It is already over 1 at 0.3 eV, the lowest energy that is looked at, so no onset is given. A clear window, in which it stays under 1 just above the plasmon, is looked for only where the plasmon lies under 5 eV.", "Between 0.5 and 5 eV, a small sphere of it in water absorbs with its most prominent peak at 0.66 eV, where its cross-section for each volume is 6.0 μm² per μm³ and ε is −3.3 + 11i for the polarisation that absorbs most. By 5 eV that cross-section has risen further, to 44. The sphere's plasmon needs ε₁ near −3.5 and a small ε₂.", "From 3.47 eV to 3.70 eV, ε₁ is negative for one polarisation and positive for another, and that is the widest of several such stretches. But to count as hyperbolic it has to be larger in size than ε₂ in both, and no such range is 0.05 eV wide. Within that stretch it comes nearest at 3.60 eV, where ε is −0.38 + 18i along a, 0.73 + 18i along b and −0.69 + 18i along c."]}, "run_times": {"this_property": ["r²SCAN single point with independent-particle optics (12 atoms, 320 k-points, 160-point k-mesh for the optics, 242 bands, k·p interpolation between the k-points): 10 min on 4 vCPUs (Intel Xeon)."]}}